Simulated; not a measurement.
{"formula": "Pb2As2S5", "space_group": "P2_1", "property": "orbital make-up of the electronic states", "method": {"name": "r²SCAN, with Löwdin's projections of the states", "program": "our DFT code", "known_error": "In our tests on 61 crystals, our DFT code and VASP agreed within 0.05 eV on a centre and 1 point on a share nine times in ten, but another choice of orbitals often changes a share by 10 to 60% of itself, and typically moves a centre by 0.1 eV, or by 0.3 for an early metal's d and 0.7 for a metal's p."}, "notes": ["Our DFT code projects the states on free atoms' orbitals, made orthogonal by Löwdin's method, and our own script averages over energy, so counts and shares are approximate.", "A shell's centre is the mean energy of the middle 80% of its filled states, over all its element's atoms, and its marks are the means around their 10% and 90% points. Its count includes its share of the bonds, so a formally empty shell has one too.", "Energies are from the valence-band top, and states are counted down to −17 eV. A shell may have gaps between its marks, so its centre is a mean and needn't be a level. Weight in a distant band can pull a mark far out, and the centre too.", "The shares of the highest filled and the lowest empty state are means over any states that are degenerate with them. Those within 0.3 eV can differ, since a flatter band nearby can outweigh that state.", "The rest of the states lies in shells that aren't named, such as most elements' outer s, or in no orbital, as between the atoms.", "These states are calculated without spin–orbit coupling, which would split Pb 6p.", "The remaining notes are on the crystal's structure and ground state.", "Without spin–orbit coupling, the gap in r²SCAN of a compound of Pb, Bi or Po can be far wider than the real one, as it is in PbTe and Bi₂Te₃.", "With spin–orbit coupling a gap in r²SCAN is usually too narrow, so it needn't be nearer the real one than the gap without."], "caution": "The crystal's structure or ground state is in some doubt; see the notes after the results.", "structure": {"cell": {"a": 8.118, "b": 25.995, "c": 8.482, "beta": 89.49}, "sites": [["Pb", "2a", 0.0399, 0, 0.3595], ["Pb", "2a", 0.0278, 0.9972, 0.8562], ["Pb", "2a", 0.1919, 0.2261, 0.38], ["Pb", "2a", 0.2164, 0.23, 0.9055], ["Pb", "2a", 0.3138, 0.377, 0.6402], ["Pb", "2a", 0.348, 0.7566, 0.8519], ["Pb", "2a", 0.447, 0.5988, 0.6016], ["Pb", "2a", 0.489, 0.5979, 0.0967], ["As", "2a", 0.0592, 0.6438, 0.3196], ["As", "2a", 0.0687, 0.6356, 0.8674], ["As", "2a", 0.1055, 0.8549, 0.5385], ["As", "2a", 0.1042, 0.8657, 0.1245], ["As", "2a", 0.292, 0.3465, 0.14], ["As", "2a", 0.3722, 0.7349, 0.379], ["As", "2a", 0.4326, 0.9619, 0.6129], ["As", "2a", 0.4408, 0.9523, 0.0478], ["S", "2a", 0.0472, 0.3031, 0.6151], ["S", "2a", 0.0623, 0.2981, 0.1424], ["S", "2a", 0.0775, 0.4166, 0.4051], ["S", "2a", 0.1069, 0.421, 0.8773], ["S", "2a", 0.083, 0.1134, 0.9023], ["S", "2a", 0.0976, 0.1116, 0.3186], ["S", "2a", 0.2155, 0.5751, 0.3566], ["S", "2a", 0.232, 0.6956, 0.1726], ["S", "2a", 0.2382, 0.6979, 0.5805], ["S", "2a", 0.2476, 0.5689, 0.869], ["S", "2a", 0.2527, 0.8994, 0.3344], ["S", "2a", 0.2543, 0.9035, 0.9129], ["S", "2a", 0.2573, 0.0294, 0.6174], ["S", "2a", 0.286, 0.022, 0.0953], ["S", "2a", 0.4105, 0.4829, 0.1658], ["S", "2a", 0.4015, 0.4872, 0.5787], ["S", "2a", 0.4004, 0.1852, 0.6337], ["S", "2a", 0.4181, 0.183, 0.1233], ["S", "2a", 0.4314, 0.312, 0.9231], ["S", "2a", 0.4348, 0.3078, 0.3454]], "relaxed_in": "r²SCAN", "starting_structure": "a measured one from the Crystallography Open Database"}, "values": {"filled_shells": {"Pb 6s": {"electrons_per_atom": 1.9, "centre_eV": -6.85, "lower_mark_eV": -9.1, "upper_mark_eV": -1.6}, "Pb 6p": {"electrons_per_atom": 1.5, "centre_eV": null, "lower_mark_eV": null, "upper_mark_eV": -1.0}, "As 4s": {"electrons_per_atom": 1.8, "centre_eV": -10.25, "lower_mark_eV": -14.9, "upper_mark_eV": -2.3}, "As 4p": {"electrons_per_atom": 2.7, "centre_eV": null, "lower_mark_eV": null, "upper_mark_eV": -1.3}, "S 3p": {"electrons_per_atom": 4.5, "centre_eV": -2.33, "lower_mark_eV": -6.0, "upper_mark_eV": -0.5}}, "shares_within_0.3_eV_of_the_valence_band_top_percent": {"S 3p": 76, "As 4p": 7, "Pb 6s": 7, "As 4s": 5, "Pb 6p": 3, "the rest": 2}, "shares_within_0.3_eV_of_the_conduction_band_bottom_percent": {"As 4p": 35, "S 3p": 24, "Pb 6p": 23, "As 4s": 4, "Pb 6s": 1, "the rest": 13}, "shares_of_the_highest_filled_state_percent": {"S 3p": 73, "As 4s": 8, "Pb 6s": 8, "As 4p": 6, "Pb 6p": 3, "the rest": 2}, "shares_of_the_lowest_empty_state_percent": {"Pb 6p": 40, "As 4p": 24, "S 3p": 17, "As 4s": 4, "Pb 6s": 1, "the rest": 15}}, "ground_state": {"method": "r²SCAN", "program": "our DFT code", "energy_above_hull_meV_per_atom": 0, "magnetic_order": "none"}, "notes_on_the_results": {"notes": ["Part of Pb 6p lies far down, among the s bands, which pull its lower mark down to −12.4 eV, and can pull its centre too, which comes out at −3.67 eV, so neither is given as a value.", "Part of As 4p lies far down, among the s bands, which pull its lower mark down to −12.3 eV, and can pull its centre too, which comes out at −4.46 eV, so neither is given as a value.", "The remaining notes are on the crystal's structure and ground state.", "Its volume ends 5% larger than in the measured structure from which it began, which is beyond the usual error.", "The ground state's band edges weren't searched for again with spin–orbit coupling, so its gap with that may be too wide."]}, "run_times": {"this_property": ["Our DFT code, r²SCAN single point with density of states (72 atoms, 3×3×3 k-mesh, 147-point k-mesh for the density of states): 34 min on 16 vCPUs (Intel Xeon)."]}}